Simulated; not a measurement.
{"formula": "Cu2NiMn3(PO4)6", "space_group": "P1", "property": "relaxed structure and formation energy", "method": {"name": "r²SCAN+U (U = 2.4 eV on Ni and 1.7 eV on Mn)", "program": "dft", "known_error": "On oxides and halides with a U in our tests, it missed measured formation enthalpies by 0.03 eV per atom and volumes by 1% on average. Its competing phases and elements may have used any of our builds. Put on one zero, their energies agreed within 0.13 meV per atom in nine of ten, but about one magnetic run in fifty ended in another state."}, "notes": ["A learned potential took the relaxation's first steps, and DFT finished it. No distortion of lower symmetry was looked for, except any that an order of spins or orbitals brings, so the crystal may be unstable against one.", "The hull is built from a list of measured and predicted phases of these elements, in the same method. Most of those were relaxed by a learned potential and then loosely by DFT, which in a few left the potential's cell as it was.", "The energies of the metals with a U, and of O₂, F₂ and Cl₂, each have a shift that is fitted to measured formation enthalpies.", "A label such as Cu1 counts that element's sites, in the structure's order.", "The formation energy is relative to fcc Cu, Ni's fitted energy, Mn's fitted energy, black P (measured enthalpies usually start from red P or else from white P, which lies higher) and O₂'s fitted energy.", "r²SCAN binds monovalent Cu in oxides too weakly against divalent Cu and the metal, by about 0.1 eV for each Cu atom in our test against measurement. So it makes Cu₂O unstable against CuO and Cu, though the real one is stable.", "Its gap is called direct or indirect in the zone of the magnetic cell, which is twice as large as the crystal's primitive cell and folds its bands.", "r²SCAN+U can choose the wrong magnetic order, or give one to a crystal that really has none."], "caution": "Some of these results are doubtful; see the notes after them.", "values": {"formation_energy_eV_per_atom": -2.01, "energy_above_hull_meV_per_atom": 65, "band_gap_eV": 0.42, "gap_is_direct": false, "least_direct_gap_eV": 0.46, "density_g_per_cm3": 3.72, "volume_Å3_per_atom": 11.41, "magnetic_order": "antiferromagnetic", "kind_of_order_is_decided_in_this_method": false, "net_moment_μB_per_formula_unit": 0.0, "dimensions_of_bonding": 3, "is_polar": true, "nearest_neighbours_Å": {"P–O": 1.48, "Mn–O": 1.82, "Ni–O": 1.96, "Cu–O": 1.98}, "neighbours": {"Cu1": "6 O at 1.98 to 2.21 Å", "Cu2": "6 O at 2.01 to 2.35 Å", "Ni": "6 O at 1.96 to 2.11 Å [NiO₆ octahedron, angles 79 to 101°]", "Mn1": "6 O at 1.82 to 1.95 Å [MnO₆ octahedron, angles 80 to 98°]", "Mn2 and Mn3": "6 O at 1.84 to 2.00 Å [MnO₆ octahedron, angles 78 to 100°]", "P1, P2, P3, P4, P5 and P6": "4 O at 1.48 to 1.59 Å", "O1, O2, O3, O13, O14, O15, O22, O23 and O24": "1 P at 1.52 to 1.54 Å and 1 Mn at 1.82 to 1.87 Å (P–O–Mn 148 to 158°)", "O4, O5, O7, O8, O9, O16, O17 and O18": "1 P at 1.56 to 1.59 Å, 1 Mn at 1.89 to 2.00 Å and 1 Cu at 2.01 to 2.22 Å", "O6": "1 P at 1.55 Å, 1 Mn at 1.89 Å (P–O–Mn 140°) and 1 Cu at 2.35 Å", "O10, O11 and O12": "1 P at 1.48 Å and 1 Ni at 1.96 to 1.98 Å (P–O–Ni 144 to 150°)", "O19, O20 and O21": "1 P at 1.51 to 1.53 Å, 1 Ni at 2.03 to 2.11 Å and 1 Cu at 1.98 to 2.17 Å"}, "shortest_distances_of_other_pairs_Å": {"Cu–Ni": 2.78, "Cu–Mn": 2.85}, "lowest_mixture_of_other_formulas": [{"formula": "MnPO4", "space_group": "P2_1/c", "share_of_atoms": 0.5, "formation_energy_eV_per_atom": -2.34, "structure_is_by_analogy": true}, {"formula": "CuNiP2O7", "space_group": "P-1", "share_of_atoms": 0.306, "formation_energy_eV_per_atom": -2.01, "structure_is_by_analogy": true}, {"formula": "Cu2P2O7", "space_group": "C2/c", "share_of_atoms": 0.153, "formation_energy_eV_per_atom": -1.905, "structure_is_from": "the Materials Project"}, {"formula": "O2", "share_of_atoms": 0.042}], "energy_above_that_mixture_meV_per_atom": 65}, "structure": {"cell": {"a": 8.164, "b": 8.363, "c": 8.381, "alpha": 60.26, "beta": 60.96, "gamma": 60.84}, "sites": [["Cu", "1a", 0, 0, 0], ["Cu", "1a", 0.4989, 0.512, 0.4912], ["Ni", "1a", 0.5878, 0.1426, 0.1333], ["Mn", "1a", 0.0765, 0.6426, 0.6393], ["Mn", "1a", 0.4269, 0.8551, 0.8566], ["Mn", "1a", 0.9295, 0.3551, 0.3541], ["P", "1a", 0.2454, 0.2453, 0.9603], ["P", "1a", 0.2573, 0.9577, 0.5382], ["P", "1a", 0.2697, 0.5335, 0.2461], ["P", "1a", 0.7469, 0.4706, 0.7382], ["P", "1a", 0.7587, 0.036, 0.4589], ["P", "1a", 0.7665, 0.7478, 0.0291], ["O", "1a", 0.0598, 0.3003, 0.1267], ["O", "1a", 0.0658, 0.1229, 0.5062], ["O", "1a", 0.0821, 0.489, 0.3097], ["O", "1a", 0.2249, 0.0661, 0.962], ["O", "1a", 0.2365, 0.953, 0.7361], ["O", "1a", 0.2425, 0.3995, 0.7557], ["O", "1a", 0.2428, 0.7291, 0.0736], ["O", "1a", 0.2654, 0.7462, 0.5873], ["O", "1a", 0.273, 0.5815, 0.4056], ["O", "1a", 0.4369, 0.2023, 0.9755], ["O", "1a", 0.4423, 0.9786, 0.3761], ["O", "1a", 0.4602, 0.3784, 0.2028], ["O", "1a", 0.5528, 0.6272, 0.8], ["O", "1a", 0.5691, 0.0031, 0.6241], ["O", "1a", 0.5703, 0.806, 0.0024], ["O", "1a", 0.7223, 0.4432, 0.5785], ["O", "1a", 0.7347, 0.2456, 0.4313], ["O", "1a", 0.7485, 0.588, 0.2339], ["O", "1a", 0.7874, 0.2799, 0.9001], ["O", "1a", 0.7895, 0.0307, 0.2682], ["O", "1a", 0.799, 0.9166, 0.0218], ["O", "1a", 0.9209, 0.5461, 0.6368], ["O", "1a", 0.9427, 0.6581, 0.8817], ["O", "1a", 0.9438, 0.8918, 0.5156]], "relaxed_in": "r²SCAN+U (U = 2.4 eV on Ni and 1.7 eV on Mn)", "before_relaxation": {"source": "a calculated one from the Materials Project", "space_group": "R3", "cell": {"a": 8.529, "c": 20.82}, "sites": [["Cu", "3a", 0, 0, 0], ["Cu", "3a", 0, 0, 0.4985], ["Ni", "3a", 0, 0, 0.1396], ["Mn", "3a", 0, 0, 0.3555], ["Mn", "3a", 0, 0, 0.6398], ["Mn", "3a", 0, 0, 0.8557], ["P", "9b", 0.0006, 0.7112, 0.7464], ["P", "9b", 0.0433, 0.3755, 0.9144], ["O", "9b", 0.0014, 0.8112, 0.6852], ["O", "9b", 0.0047, 0.2039, 0.1859], ["O", "9b", 0.0216, 0.1811, 0.9212], ["O", "9b", 0.0289, 0.8429, 0.4191], ["O", "9b", 0.1431, 0.4683, 0.9766], ["O", "9b", 0.1432, 0.6733, 0.4756], ["O", "9b", 0.1678, 0.6884, 0.7399], ["O", "9b", 0.1713, 0.4865, 0.2445]]}}, "notes_on_the_results": {"notes": ["The crystal's relaxation began in space group R3 with 36 atoms in the primitive cell, and didn't keep that symmetry.", "Through its 6 O, Cu1 shares faces with 1 Ni and 1 Mn, and corners with 6 P. Through its 6 O, Cu2 shares faces with 2 Mn, and corners with 6 P. Through its 6 O, Ni shares a face with 1 Cu, and corners with 6 P. Through its 6 O, each Mn shares a face with 1 Cu, and corners with 6 P. Through its 4 O, each P shares corners with 2 Cu, 1 Ni and 3 Mn.", "No other structure of this formula was found to lie lower.", "The magnetic order is undecided, since the lowest states are too close to rank with confidence.", "The gap depends on the order: in r²SCAN+U and on the same k-points, another state, with a net moment of 3.0 μB per formula unit, has a gap that is 0.07 eV narrower.", "Occupations of the d shells' natural orbitals, out of 1 for each spin, with U = 1.7 eV on Mn and 2.4 eV on Ni: Ni, majority 1.00 × 3, 0.99 × 2 and minority 1.00, 0.99 × 2, 0.12 × 2; Mn3, majority 0.99 × 3, 0.45, 0.44 and minority 0.30, 0.29, 0.16, 0.15, 0.12; Mn1, majority 0.99 × 3, 0.45, 0.44 and minority 0.31, 0.30, 0.16, 0.15, 0.13; Mn2, majority 0.99 × 3, 0.46, 0.45 and minority 0.30, 0.29, 0.15 × 2, 0.11.", "The electrons with a U may settle in several states, and this is the lowest that a search found in this cell.", "The crystal has moments on Cu, which has no U, and in our tests on such compounds the gap in r²SCAN+U was typically a third of HSE06's."]}, "run_times": {"relaxation_and_ground_state": ["The learned potential PET-OMat, first guess at the structure, which DFT may not use (36 atoms): 19 s on 4 vCPUs (AMD EPYC).", "r²SCAN+U single point, 39 runs: from 32 s (36 atoms, 4×4×4 k-mesh, spin-polarised, light settings) to 8.9 min (72 atoms, 32 k-points, spin-polarised, light settings) on 16 vCPUs (AMD EPYC), summing to 53 min.", "r²SCAN+U search for the lowest filling of the orbitals, 2 runs (36 atoms, spin-polarised, light settings): 4.0 min (9 k-points) and 5.0 min (8 k-points) on 4 vCPUs (AMD EPYC).", "r²SCAN+U search for the lowest filling of the orbitals (72 atoms, 4 k-points, spin-polarised, light settings): 46 s on 16 vCPUs (AMD EPYC).", "r²SCAN+U single point, 141 runs: from 21 s (36 atoms, 4×4×4 k-mesh, spin-polarised, light settings) to 4.4 min (72 atoms, 64 k-points, spin-polarised) on 16 vCPUs (AMD EPYC), summing to 2.4 h.", "r²SCAN+U relaxation (36 atoms, 98 k-points, spin-polarised, 14 steps): 17 min on 16 vCPUs (AMD EPYC).", "r²SCAN+U relaxation, 9 runs (spin-polarised): from 89 s (36 atoms, 48 k-points, 6 steps) to 13 min (72 atoms, 60 k-points, 18 steps) on 16 vCPUs (AMD EPYC), summing to 61 min.", "r²SCAN+U single point with band energies, 2 runs (72 atoms, 64 k-points, spin-polarised): 5.4 min (bands at 45 k-points) and 8.3 min (bands at 133 k-points) on 16 vCPUs (AMD EPYC).", "Together these used 78 vCPU-hours."]}}